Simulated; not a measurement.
{"formula": "Sr2(Cl2)(SeO4)2", "space_group": "C2/m", "property": "band gap", "method": {"name": "HSE06, without phonons or spin–orbit coupling, but for the values that name the coupling", "program": "dft", "known_error": "In our tests on crystals other than halides to which it gave 4 to 6 eV, HSE06 missed 14 measured band gaps by 0.4 eV on average, nearly always too narrow, and 28 edges of absorption by as much, either way."}, "notes": ["Coordinates of k are in the reciprocal axes of the conventional cell."], "values": {"band_gap_eV": 4.1, "gap_type": "indirect", "valence_top_at": "zone-boundary point k = (1, 0, 0)", "conduction_bottom_at": "zone-boundary point k = (0, 0, 0.5)", "least_direct_gap_eV": 4.17, "least_direct_gap_at": "zone-boundary point k = (0, 0, 0.5)", "band_gap_with_spin_orbit_eV": 4.1}, "structure": {"cell": {"a": 11.862, "b": 6.652, "c": 7.065, "beta": 101.02}, "sites": [["Sr", "4i", 0.2042, 0, 0.3101], ["Se", "4i", 0.1386, 0, 0.7507], ["Cl", "4i", 0.4909, 0, 0.8571], ["O", "4i", 0.0022, 0, 0.7542], ["O", "4i", 0.2152, 0, 0.9683], ["O", "8j", 0.1733, 0.1948, 0.6265]], "relaxed_in": "r²SCAN", "starting_structure": "a calculated one from the Alexandria database"}, "ground_state": {"method": "r²SCAN", "program": "dft", "energy_above_hull_meV_per_atom": 88, "band_gap_eV": 2.71, "magnetic_order": "none"}, "notes_on_the_results": {"notes": ["Spin–orbit coupling doesn't change the gap in r²SCAN on this structure, and so is taken not to change HSE06's."]}, "run_times": {"this_property": ["HSE06 single point with band energies (14 atoms, 36 k-points, bands at 5 k-points): 32 s on 16 vCPUs (Intel Xeon).", "r²SCAN+SOC single point with band energies (14 atoms, 36 k-points, with a search for the band edges over many further k-points): 17 s on 16 vCPUs (Intel Xeon).", "Together these used 13 vCPU-minutes.", "Of these, the runs added for a study of the band edges with spin–orbit coupling (methods run: r²SCAN+SOC) used 4.5 vCPU-minutes.", "A calculation may also rest on runs that weren't added for it."]}}